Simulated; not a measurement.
{"formula": "Sc4ZnGa3", "space_group": "Pmm2", "property": "orbital make-up of the electronic states", "method": {"name": "r²SCAN, with Löwdin's projections of the states", "program": "our DFT code", "known_error": "In our tests on 61 crystals, our DFT code and VASP agreed within 0.05 eV on a centre and 1 point on a share nine times in ten, but another choice of orbitals often changes a share by 10 to 60% of itself, and typically moves a centre by 0.1 eV, or by 0.3 for an early metal's d and 0.7 for a metal's p."}, "notes": ["Our DFT code projects the states on free atoms' orbitals, made orthogonal by Löwdin's method, and our own script averages over energy, so counts and shares are approximate.", "A shell's centre is the mean energy of the middle 80% of its filled states, over all its element's atoms, and its marks are the means around their 10% and 90% points. Its count includes its share of the bonds, so a formally empty shell has one too.", "In our tests against measurement (in arXiv:1505.05245 and arXiv:2007.11150), r²SCAN put the d states of Zn and Cd 1.6 to 3.2 eV too high.", "Energies are from the Fermi level, and states are counted down to −17 eV. A shell may have gaps between its marks, so its centre is a mean and needn't be a level. Weight in a distant band can pull a mark far out, and the centre too.", "Densities of states are of both spins, and are converged to about 5%, except beside narrow peaks and in dips. Those at the Fermi level are averaged over about 0.1 eV, so beside a steep edge they take in its tail.", "The rest of the states lies in shells that aren't named, such as most elements' outer s, or in no orbital, as between the atoms. Most metals' empty p shells aren't projected on, so their neighbours' counts and shares take in part of that weight.", "The d shell of Sc is wide enough to take in part of the neighbours' states, so its weight in the filled states and at the Fermi level can be too high."], "caution": "The crystal's structure or ground state is in some doubt; see the notes after the results.", "values": {"filled_shells": {"Sc 3d": {"electrons_per_atom": 1.9, "centre_eV": -1.44, "lower_mark_eV": -5.0, "upper_mark_eV": -0.2}, "Zn 3d": {"electrons_per_atom": 9.9, "centre_eV": -7.31, "lower_mark_eV": -7.5, "upper_mark_eV": -7.1}, "Ga 4s": {"electrons_per_atom": 1.2, "centre_eV": -6.57, "lower_mark_eV": -8.7, "upper_mark_eV": -3.2}, "Ga 4p": {"electrons_per_atom": 2.7, "centre_eV": -2.39, "lower_mark_eV": -6.1, "upper_mark_eV": -0.7}}, "states_at_the_fermi_level_per_eV_per_atom": 0.66, "mean_states_per_eV_per_atom_in_ranges_from_the_fermi_level": {"−1.5 to 0 eV": 0.69, "−0.3 to 0 eV": 0.65, "0 to 0.3 eV": 0.68, "0 to 1.5 eV": 0.73}, "shares_at_the_fermi_level_percent": {"Sc 3d": 75, "Ga 4p": 15, "Ga 4s": 1, "the rest": 9}, "states_at_the_fermi_level_per_eV_per_atom_of_its_element": {"Sc 3d": 0.99, "Zn 3d": 0.018, "Ga 4s": 0.012, "Ga 4p": 0.26}}, "structure": {"cell": {"a": 3.575, "b": 4.111, "c": 10.563}, "sites": [["Sc", "1a", 0, 0, 0], ["Sc", "1b", 0, 0.5, 0.3025], ["Sc", "1c", 0.5, 0, 0.5019], ["Sc", "1d", 0.5, 0.5, 0.8005], ["Zn", "1a", 0, 0, 0.7249], ["Ga", "1b", 0, 0.5, 0.5766], ["Ga", "1c", 0.5, 0, 0.2273], ["Ga", "1d", 0.5, 0.5, 0.0759]], "relaxed_in": "r²SCAN", "starting_structure": "a calculated one from the Alexandria database"}, "ground_state": {"method": "r²SCAN", "program": "our DFT code", "energy_above_hull_meV_per_atom": 44, "magnetic_order": "ferromagnetic", "kind_of_order_is_decided_in_this_method": false}, "notes_on_the_results": {"notes": ["Within 1.5 eV of the Fermi level the density of states, per eV and atom and averaged over about 0.1 eV, is highest (0.99) at +0.45 eV. It stays above half of that from −1.83 to +1.38 eV, which reaches beyond those 1.5 eV. Within 1.5 eV of the Fermi level it is lowest (0.39) at the upper end of that range.", "The remaining notes are on the crystal's structure and ground state.", "Another structure of this formula, one from Alexandria in space group R-3m, lies 13 meV per atom below the crystal.", "The magnetic order is undecided, since the lowest states are too close to rank with confidence. DFT often gives a metal weak moments that the real one lacks, so this one's may not be real."]}, "run_times": {"this_property": ["Our DFT code, r²SCAN single point with density of states (8 atoms, 360 k-points, 2,016-point k-mesh for the density of states, spin-polarised): 60 s on 16 vCPUs (AMD EPYC)."]}}